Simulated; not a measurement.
{"formula": "Sr2TmRuO6", "space_group": "P2_1/c", "property": "lattice thermal conductivity", "of": {"temperature_K": 600}, "method": {"name": "the phonons' Boltzmann equation with three-phonon, four-phonon and isotope scattering but none by spins, and wave-like tunnelling between branches, on forces from r²SCAN", "program": "Our DFT code, phono3py 4.13 and FourPhonon 1.3, with our own scripts for the force constants", "known_error": "In our test of r²SCAN near 300 K on 7 crystals with such strongly damped phonons, it was typically a factor of 1.4 from the measured value, and mostly too low. None of those was a metal or a magnet, or held hydrogen."}, "notes": ["The crystal is taken as perfectly ordered, and any mixing of its elements on one kind of site, as in a solid solution, would usually lower the conductivity, and greatly if their masses differ widely.", "The conductivity is a mean over directions, for the perfect lattice as it is at 0 K, whether or not that survives to this temperature.", "The force constants were fitted to the forces in 70 randomly displaced supercells, with Born charges found by perturbation theory in our DFT code with PBEsol+U, on the crystal as relaxed in that, with a U of 3.5 eV on Ru.", "The forces are those of the antiferromagnetic state that was calculated, at 0 K. Heat that the spins carry is left out, and so is their scattering of phonons. That scattering would lower the lattice's part, above all where the spins are disordered. In our test at 300 K, MnF₂, MnO and MnTe, and NiO and Fe₂O₃ with a U, came out at 0.7 to 1.4 times their measured conductivities, but Cr₂O₃ at 3.4 times.", "The strongest bonds set the cubic forces' share, which says little of a loosely held atom.", "The carriers' medians are weighted by the heat that each mode carries, and that of the free path needn't be the product of the other two. These medians follow whichever modes still carry the heat, so more scattering can raise them.", "Branches are counted from the lowest at each wavevector.", "The phonons' mesh has 315 wavevectors, and a listed mode's share of the heat is that of all its equivalent wavevectors together. The modes nearest Γ also stand for the longer waves that the mesh misses, so their shares, and those of the lowest frequencies, depend on the mesh. The four-phonon rates are sampled at random, so the lifetime and share of a mode that is scattered mostly that way can be far off.", "Tunnelling between branches is in the conductivity, and is left out of the shares of the heat and of the medians.", "The 4f levels of Tm, which scatter phonons and hold heat in a real crystal, are left out.", "The heat capacity and the diffusivity too are the vibrations' alone.", "Wavevectors q are in the reciprocal axes of the conventional cell.", "Our tests of these vibrations against measurement had no crystal with a partly filled 4f shell in the core.", "The remaining notes are on the crystal's structure and ground state.", "Tm is calculated as trivalent, with its 4f electrons held in the core, so their moment and levels are left out. Its PAW file is pslibrary's, regenerated with an added f projector that was set by agreement with VASP.", "Tm's empty 4f level may really lie below the conduction band, and narrow the gap.", "r²SCAN can choose the wrong magnetic order, or give one to a crystal that really has none."], "caution": "Some of these results are doubtful; see the notes after them.", "structure": {"cell": {"a": 5.738, "b": 5.754, "c": 9.916, "beta": 125.09}, "sites": [["Sr", "4e", 0.2568, 0.0283, 0.7508], ["Tm", "2a", 0, 0, 0], ["Ru", "2d", 0.5, 0, 0.5], ["O", "4e", 0.1979, 0.0135, 0.2642], ["O", "4e", 0.2677, 0.7055, 0.0346], ["O", "4e", 0.3321, 0.2313, 0.0355]], "relaxed_in": "r²SCAN", "starting_structure": "a calculated one from the Materials Project"}, "values": {"conductivity_W_per_m_K": 1.9, "conductivity_by_axis_W_per_m_K": {"a": 1.8, "b": 1.9, "c": 1.9}, "principal_conductivities_W_per_m_K": [1.8, 1.9, 2.0], "isotopically_pure_conductivity_W_per_m_K": 1.9, "conductivity_in_100_nm_grains_W_per_m_K": 1.7, "frequency_below_which_heat_is_carried_in_100_nm_grains_cm-1": {"50%": 68, "90%": 217}, "percent_of_heat_by_the_lowest_three_branches_in_100_nm_grains": 59, "lattice_thermal_diffusivity_mm2_per_s": 0.64, "isochoric_heat_capacity_MJ_per_m3_K": 2.91, "heat_carriers": {"median_free_path_nm": 9.2, "median_speed_km_per_s": 2.7, "median_lifetime_ps": 3.2, "percent_of_heat_capacity_that_carries_half_the_heat": 0.56}, "frequency_below_which_heat_is_carried_cm-1": {"50%": 60, "90%": 194}, "percent_of_heat_by_frequency_cm-1": {"0 to 50": 40, "50 to 100": 30, "100 to 150": 13, "150 to 200": 8, "200 to 250": 2, "250 to 300": 1, "300 to 350": 1, "over 350": 4}, "percent_of_heat_by_branch": {"1": 24, "2": 20, "3": 22, "4": 1, "5": 2, "6": 1, "7 to 60": 31}, "modes_that_carry_the_most_heat": [{"branch": 3, "at": "q = (1/9, 0, −1/5)", "equivalent_wavevectors": 2, "frequency_cm-1": 45, "speed_km_per_s": 5.8, "lifetime_ps": 9.6, "percent_of_heat": 4.0}, {"branch": 3, "at": "q = (0, 0, 1/5)", "equivalent_wavevectors": 2, "frequency_cm-1": 53, "speed_km_per_s": 6.1, "lifetime_ps": 6.7, "percent_of_heat": 3.3}, {"branch": 3, "at": "q = (1/9, 0, 0)", "equivalent_wavevectors": 2, "frequency_cm-1": 46, "speed_km_per_s": 5.6, "lifetime_ps": 7.1, "percent_of_heat": 2.9}, {"branch": 3, "at": "q = (0, 1/7, 0)", "equivalent_wavevectors": 2, "frequency_cm-1": 48, "speed_km_per_s": 5.5, "lifetime_ps": 6.1, "percent_of_heat": 2.8}, {"branch": 3, "at": "q = (0, 1/7, 1/5)", "equivalent_wavevectors": 4, "frequency_cm-1": 68, "speed_km_per_s": 5.3, "lifetime_ps": 4.0, "percent_of_heat": 2.6}, {"branch": 3, "at": "q = (1/9, 1/7, −1/5)", "equivalent_wavevectors": 4, "frequency_cm-1": 68, "speed_km_per_s": 5.5, "lifetime_ps": 3.3, "percent_of_heat": 2.4}, {"branch": 1, "at": "q = (0, 1/7, 0)", "equivalent_wavevectors": 2, "frequency_cm-1": 27, "speed_km_per_s": 3.2, "lifetime_ps": 14, "percent_of_heat": 2.2}, {"branch": 1, "at": "q = (0, 0, 1/5)", "equivalent_wavevectors": 2, "frequency_cm-1": 26, "speed_km_per_s": 3.0, "lifetime_ps": 18, "percent_of_heat": 2.1}], "heat_capacity_weighted_anharmonic_linewidth_percent_of_frequency": 6.0, "cubic_forces_at_classical_thermal_displacements_percent_of_harmonic": 21, "four_phonon_percent_of_heat_carrying_phonons_scattering": 17, "tunnelling_percent_of_conductivity": 29}, "ground_state": {"method": "r²SCAN", "program": "our DFT code", "energy_above_hull_meV_per_atom": 0, "magnetic_order_without_4f_moments": "antiferromagnetic"}, "notes_on_the_results": {"notes": ["The direction of the lowest principal value lies 9° from a.", "The conductivity would be 16% higher without four-phonon scattering, and unchanged in the relaxation-time approximation.", "Our own correction for the longest sound waves, which phono3py's mesh samples poorly, gives 12% of the conductivity.", "The grains' walls are taken to scatter every phonon. The conductivity in grains includes 0.55 W/(m K) of tunnelling, which was calculated again with the walls' scattering added to the modes' widths.", "Tunnelling isn't calculated again for the mean values without four-phonon scattering and with one isotope of each element, but is held at 0.55 W/(m K).", "By the fitted force constants, the lowest optical mode at Γ is 85 cm⁻¹, with 48% of its kinetic energy on Sr, 33% on Tm and 11% on O; and the lowest mode of the waves that double the cell, at q = (0, 0, 1/2), is 58 cm⁻¹, with 40% of its kinetic energy on Sr, 33% on Tm, 14% on O and 13% on Ru. A mode can be low because its atoms are heavy, so these shares needn't show which atom is held most loosely.", "At 600 K its phonons are strongly damped. Heat then also shifts their frequencies, which is left out, and can change the value by a third or more.", "A separate calculation of its harmonic spectrum, by frozen waves, found no imaginary mode at its own wavevectors.", "The remaining notes are on the crystal's structure and ground state.", "Without a U, the gap in r²SCAN of a compound with moments on an open d shell can be several times too narrow.", "The ground state leaves out spin–orbit coupling, which is strong on Ru, and can change or remove the moments, and with them the order and any gap."]}, "run_times": {"this_property": ["Drawing of randomly displaced supercells: 2 s on 4 vCPUs (AMD EPYC).", "Our DFT code, r²SCAN single point, 74 runs (spin-polarised): from 17 s (60 atoms, 2×2×2 k-mesh) to 88 s (100 atoms, 12 k-points) on 16 vCPUs, summing to 48 min.", "Our DFT code, PBEsol+U single point (20 atoms, 36 k-points, spin-polarised): 31 s on 4 vCPUs (AMD EPYC).", "Our DFT code, PBEsol+U single point (20 atoms, 150 k-points, spin-polarised): 33 s on 16 vCPUs (AMD EPYC).", "Our DFT code, PBEsol+U relaxation (20 atoms, 36 k-points, spin-polarised, 8 steps): 73 s on 16 vCPUs (AMD EPYC).", "Our DFT code, PBEsol+U single point with band energies, 2 runs (20 atoms, 150 k-points, spin-polarised): 35 s (bands at 29 k-points) and 46 s (bands at 147 k-points) on 16 vCPUs (AMD EPYC).", "Our DFT code, PBEsol+U DFPT permittivity and Born charges with their ground state (20 atoms, 96 k-points, 384-point k-mesh for the field's response in a reduced basis, spin-polarised): 6.5 min on 32 vCPUs (AMD EPYC).", "phono3py and FourPhonon, phonon Boltzmann transport with three-phonon scattering and randomly sampled four-phonon processes, after a fit of force constants to given forces (20 atoms, 315 three-phonon q-points): 4.5 min on 16 vCPUs (Intel Xeon).", "Together these used 18 vCPU-hours."]}}